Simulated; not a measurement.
{"formula": "K2Sn2S5", "space_group": "C2/c", "property": "relaxed structure and ground state", "method": {"name": "PBE", "program": "dft", "in_general": "The crystal is relaxed with density functional theory in a plane-wave PAW code, using PBE, a GGA functional, with spin. DFT starts from a learned potential's guess (PET-MAD or PET-OMat) where that lies near the starting structure, and from the starting structure too where the guess goes far. A few collinear magnetic orders are tried wherever a moment survives, and the relaxation keeps the starting symmetry unless such an order lowers it. All this is at 0 K, for perfectly ordered crystals, without zero-point energy, spin–orbit coupling, a Hubbard U or long-range dispersion forces."}, "structure": {"cell": {"a": 11.248, "b": 8.019, "c": 11.723, "beta": 108.08}, "sites": [["K", "8f", 0.2175, 0.1663, 0.3159], ["Sn", "8f", 0.0944, 0.3453, 0.9427], ["S", "4e", 0, 0.8122, 0.25], ["S", "8f", 0.0154, 0.3679, 0.1165], ["S", "8f", 0.1956, 0.0539, 0.0363]], "relaxed_in": "PBE", "starting_structure": "a calculated one from the Materials Project", "before_relaxation": {"space_group": "C2/c", "cell": {"a": 11.124, "b": 7.84, "c": 11.684, "beta": 108.38}, "sites": [["K", "8f", 0.2193, 0.165, 0.3168], ["Sn", "8f", 0.0939, 0.3439, 0.9422], ["S", "4e", 0, 0.8164, 0.25], ["S", "8f", 0.0191, 0.3687, 0.1175], ["S", "8f", 0.1964, 0.0512, 0.0379]]}}, "values": {"volume_Å3_per_atom": 27.92, "density_g_per_cm3": 3.14, "formation_energy_eV_per_atom": -0.769, "band_gap_eV": 1.38, "least_direct_gap_eV": 1.61, "magnetic_order": "none"}, "notes_on_the_results": {"notes": ["Relaxed K₂Sn₂S₅: space group C2/c, 18 atoms in the primitive cell, 27.92 Å³ per atom, 3.14 g/cm³", "Neighbours: K has 8 S at 3.15 to 3.73 Å [1 more S at 4.05 Å]. Sn has 5 S at 2.44 to 2.68 Å [SnS₅ trigonal bipyramid]. S1 has 2 Sn at 2.52 Å (120° apart) and 4 K (2 at 3.67 and 2 at 3.69 Å). S2 has 2 Sn at 2.47 and 2.60 Å (96° apart) and 3 K (1 at 3.15, 1 at 3.38 and 1 at 3.73 Å). S3 has 2 Sn at 2.44 and 2.68 Å (92° apart) and 3 K (1 at 3.20, 1 at 3.33 and 1 at 3.54 Å). The shortest Sn–Sn distance is 3.67 Å and K–Sn 3.92 Å.", "Formation energy: −0.769 eV per atom, from bcc K (space group Im-3m), grey Sn (space group Fd-3m) and orthorhombic S₈ (space group Fddd).", "Magnetism: no moments survive from a start with parallel spins.", "Band gap (PBE): 1.38 eV, indirect, from the zone-boundary point k = (1, 0, 0) to Γ. The least direct gap is 1.61 eV, at Γ. Here k is in the reciprocal axes of the conventional cell."]}, "run_times": {"this_calculation": ["PBE single point, 2 runs (18 atoms): 10 s (24 k-points, spin-polarised) and 14 s (96 k-points) on 4 vCPUs (AMD EPYC).", "PBE relaxation (18 atoms, 24 k-points, 8 steps): 15 s on 4 vCPUs (AMD EPYC).", "PBE single point with band energies (18 atoms, 24 k-points, bands at 54 k-points): 8 s on 16 vCPUs (AMD EPYC).", "PBE single point with band energies, 2 runs (18 atoms, 24 k-points): 10 s (bands at 18 k-points) and 10 s (bands at 8 k-points) on 4 vCPUs (AMD EPYC).", "Together these used 6.1 vCPU-minutes."]}}